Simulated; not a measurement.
{"formula": "La2Ir4GaSb3", "space_group": "P-4m2", "property": "electric field gradients and quadrupole couplings", "method": {"name": "r²SCAN", "program": "dft", "known_error": "These runs use's own PAW data, which differ from the ground state's."}, "notes": ["The gradients are for atoms at rest. Vzz is the tensor's principal value of largest size. A coupling is the size of eQVzz/h, for the isotope's tabulated quadrupole moment Q (Stone, IAEA, INDC(NDS)-0833, 2021). A site's number counts its element's sites in the structure's order.", "Spin–orbit coupling is left out, which can move the gradients at and beside Ir and Sb. In our tests it moved some heavy elements' by next to nothing, and Bi's in Bi₂Se₃ by over half."], "caution": "Some of these results are doubtful; see the notes after them.", "values": {"sites": {"La": {"Vzz_1e21_V_per_m2": 5.14, "asymmetry": 0.56, "isotope": "139La", "quadrupole_coupling_size_MHz": 25.6, "highest_NQR_line_MHz": 5.3}, "Ir1": {"Vzz_1e21_V_per_m2": -14.8, "asymmetry": 0.0, "Vzz_axis": "along c", "isotope": "191Ir", "quadrupole_coupling_size_MHz": 293, "highest_NQR_line_MHz": 146}, "Ir2": {"Vzz_1e21_V_per_m2": -13.4, "asymmetry": 0.0, "Vzz_axis": "along c", "isotope": "191Ir", "quadrupole_coupling_size_MHz": 264, "highest_NQR_line_MHz": 132}, "Ir3": {"Vzz_1e21_V_per_m2": 8.89, "asymmetry": 0.81, "Vzz_axis": "at right angles to c", "isotope": "191Ir", "quadrupole_coupling_size_MHz": 175, "highest_NQR_line_MHz": 96.8}, "Ga": {"Vzz_1e21_V_per_m2": -4.5, "asymmetry": 0.0, "isotope": "69Ga", "quadrupole_coupling_size_MHz": 18.6, "highest_NQR_line_MHz": 9.31}, "Sb1": {"Vzz_1e21_V_per_m2": -6.44, "asymmetry": 0.0, "isotope": "121Sb", "quadrupole_coupling_size_MHz": 84.5, "highest_NQR_line_MHz": 25.4}, "Sb2": {"Vzz_1e21_V_per_m2": -6.0, "asymmetry": 0.05, "isotope": "121Sb", "quadrupole_coupling_size_MHz": 78.7, "highest_NQR_line_MHz": 23.6}}}, "structure": {"cell": {"a": 4.401, "c": 10.837}, "sites": [["La", "2g", 0, 0.5, 0.2588], ["Ir", "1a", 0, 0, 0], ["Ir", "1b", 0.5, 0.5, 0], ["Ir", "2g", 0, 0.5, 0.626], ["Ga", "1c", 0.5, 0.5, 0.5], ["Sb", "1d", 0, 0, 0.5], ["Sb", "2g", 0, 0.5, 0.8633]], "relaxed_in": "r²SCAN", "starting_structure": "a calculated one from the Alexandria database"}, "ground_state": {"method": "r²SCAN", "program": "dft", "energy_above_hull_meV_per_atom": 21, "magnetic_order": "none"}, "notes_on_the_results": {"notes": ["By Löwdin's projections in the DFT code, Ir1's d orbitals hold 8.19 electrons, and dxy + dx²−y² − (dxz + dyz)/2 − dz² is −0.17, with z along the axis of Vzz; Ir2's d orbitals hold 8.19 electrons, and dxy + dx²−y² − (dxz + dyz)/2 − dz² is −0.15, with z along the axis of Vzz; Ir3's d orbitals hold 8.23 electrons, and dxy + dx²−y² − (dxz + dyz)/2 − dz² is +0.02, with z along the axis of Vzz. These counts move charge from anions to cations, so they compare only between sites with like neighbours, and to about 0.03 electron. A positive imbalance makes Vzz more positive, but uneven p orbitals, which aren't counted, often outweigh it.", "The gradient at Ir1, Ir2 and Ir3 is less sure than the known error says.", "At La, Ga, Sb1 and Sb2, a coarser mesh of k-points may change the gradient by up to a quarter, or by 0.04 × 10²¹ V/m² where it is small.", "Where the asymmetry is near 1, Vzz's sign and axis say little."]}, "run_times": {"this_property": ["r²SCAN single point with electric field gradients (10 atoms, 1,960 k-points): 94 s on 4 vCPUs (Intel Xeon).", "r²SCAN single point with electric field gradients on a coarser k-mesh as a check (10 atoms, 864 k-points): 86 s on 4 vCPUs (Intel Xeon).", "r²SCAN single point (10 atoms, 432 k-points): 54 s on 4 vCPUs (AMD EPYC).", "Together these used 16 vCPU-minutes."]}}